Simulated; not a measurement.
{"formula": "NaCd2GaF8", "space_group": "Cmmm", "property": "refractive index and optical absorption", "method": {"name": "r²SCAN by independent particles, moved to HSE06's gap, without excitons, local fields, phonons or spin–orbit coupling", "program": "dft", "known_error": "In our tests on 54 crystals with direct gaps over 1.2 eV, it missed the refractive index measured below the gap by 3% on average, while Abbe numbers were about a quarter too high, and absorption near the edge was often only half the measured."}, "notes": ["The onsets rest on HSE06's gap, which is too narrow in such halides, and leave out excitons, which lower a real edge and so take back part of that error. In our tests on five, that gap lay from 1.5 eV under the measured edge of absorption to 0.3 above it.", "The remaining notes are on the crystal's structure and ground state.", "The gap of a halide in r²SCAN is typically 25 to 35% too narrow, by our tests."], "structure": {"cell": {"a": 6.97, "b": 6.99, "c": 6.802}, "sites": [["Na", "2a", 0, 0, 0], ["Cd", "4l", 0, 0.5, 0.2521], ["Ga", "2d", 0, 0, 0.5], ["F", "4g", 0.3069, 0, 0], ["F", "4h", 0.2785, 0, 0.5], ["F", "8n", 0, 0.1833, 0.2971]], "relaxed_in": "r²SCAN", "starting_structure": "a calculated one from the Alexandria database"}, "values": {"refractive_index_at_long_wavelengths": 1.47, "electronic_permittivity": 2.15, "refractive_index_at_589_nm": 1.47, "refractive_index_at_589_nm_by_polarisation": {"along a": 1.46, "along b": 1.47, "along c": 1.49}, "birefringence_at_long_wavelengths": 0.025, "birefringence_at_589_nm": 0.025, "abbe_number": 76, "onset_of_direct_absorption_at_1_per_μm_eV": 6.53, "onset_above_band_gap_eV": 0.55, "onset_of_direct_absorption_at_10_per_μm_eV": 7.4, "direct_absorption_at_589_nm_per_μm": 0, "efficiency_of_an_ideal_solar_cell_0.5_μm_thick_by_direct_absorption_percent": 0.0}, "ground_state": {"method": "r²SCAN", "program": "dft", "energy_above_hull_meV_per_atom": 32, "magnetic_order": "none"}, "notes_on_the_results": {"notes": ["Every transition is moved up by 1.42 eV, which makes the least direct gap 5.99 eV, as in HSE06. That is also its band gap, to within 0.02 eV.", "The transition across r²SCAN's least direct gap, at Γ, is forbidden or nearly so: its Kane energy 2|p|²/m is under 0.01 eV. The first transition at that point whose mean Kane energy is 1 eV or more lies 1.13 eV higher.", "Direct absorption that is under 1 per μm, but can still matter in a thick piece, begins at the least direct gap of 5.99 eV.", "Some polarisation reaches 1 per μm at 6.35 eV, and at 6.82 eV all of them do, a spread of 0.47 eV. By axis, it is first reached at 6.35 eV along a, 6.53 eV along b and 6.82 eV along c.", "Up to 13 eV, the mean ε₂, smoothed by 0.1 eV, has peaks of 1.2 at 10.0 eV and 1.2 at 11.8 eV."]}, "run_times": {"this_property": ["HSE06 single point with band energies (12 atoms, 32 k-points, bands at 1 k-point): 13 s on 16 vCPUs (Intel Xeon).", "r²SCAN single point with independent-particle optics (12 atoms, 96 k-points, 48-point k-mesh for the optics, 96 bands, k·p interpolation between the k-points): 24 s on 4 vCPUs (AMD EPYC).", "r²SCAN single point with independent-particle optics (12 atoms, 96 k-points, 1 k-point for the optics, 24 empty bands): 8 s on 4 vCPUs (AMD EPYC).", "Together these used 5.6 vCPU-minutes."]}}